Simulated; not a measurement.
{"formula": "Y4ON3", "space_group": "Pm-3m", "property": "orbital make-up of the electronic states", "method": {"name": "r²SCAN, with Löwdin's projections of the states", "program": "our DFT code", "known_error": "In our tests on 61 crystals, our DFT code and VASP agreed within 0.05 eV on a centre and 1 point on a share nine times in ten, but another choice of orbitals often changes a share by 10 to 60% of itself, and typically moves a centre by 0.1 eV, or by 0.3 for an early metal's d and 0.7 for a metal's p."}, "notes": ["Our DFT code projects the states on free atoms' orbitals, made orthogonal by Löwdin's method, and our own script averages over energy, so counts and shares are approximate.", "A shell's centre is the mean energy of the middle 80% of its filled states, over all its element's atoms, and its marks are the means around their 10% and 90% points. Its count includes its share of the bonds, so a formally empty shell has one too.", "What a shell has below the lowest energy that is counted, as in the 2s bands of N, O and F, is left out, so its count can be short.", "Energies are from the Fermi level, and states are counted down to −12 eV. A shell may have gaps between its marks, so its centre is a mean and needn't be a level. Weight in a distant band can pull a mark far out, and the centre too.", "Densities of states are of both spins, and are converged to about 5%, except beside narrow peaks and in dips. Those at the Fermi level are averaged over about 0.1 eV, so beside a steep edge they take in its tail.", "The rest of the states lies in shells that aren't named, such as most elements' outer s, or in no orbital, as between the atoms. Most metals' empty p shells aren't projected on, so their neighbours' counts and shares take in part of that weight.", "The d shell of Y is wide enough to take in part of the neighbours' states, so its weight in the filled states and at the Fermi level can be too high."], "values": {"filled_shells": {"Y 4d": {"electrons_per_atom": 1.5, "centre_eV": -3.78, "lower_mark_eV": -6.1, "upper_mark_eV": -1.0}, "O 2p": {"electrons_per_atom": 4.9, "centre_eV": -6.24, "lower_mark_eV": -6.9, "upper_mark_eV": -5.5}, "N 2p": {"electrons_per_atom": 4.2, "centre_eV": -3.63, "lower_mark_eV": -4.7, "upper_mark_eV": -2.7}}, "states_at_the_fermi_level_per_eV_per_atom": 0.15, "mean_states_per_eV_per_atom_in_ranges_from_the_fermi_level": {"−1.5 to 0 eV": 0.083, "−0.3 to 0 eV": 0.14, "0 to 0.3 eV": 0.17, "0 to 1.5 eV": 0.24}, "shares_at_the_fermi_level_percent": {"Y 4d": 84, "N 2p": 12, "O 2p": 2, "the rest": 2}, "states_at_the_fermi_level_per_eV_per_atom_of_its_element": {"Y 4d": 0.26, "O 2p": 0.027, "N 2p": 0.049}}, "structure": {"cell": {"a": 4.864}, "sites": [["Y", "1a", 0, 0, 0], ["Y", "3c", 0, 0.5, 0.5], ["O", "1b", 0.5, 0.5, 0.5], ["N", "3d", 0.5, 0, 0]], "relaxed_in": "r²SCAN", "starting_structure": "a calculated one from the Open Quantum Materials Database"}, "ground_state": {"method": "r²SCAN", "program": "our DFT code", "energy_above_hull_meV_per_atom": 14, "magnetic_order": "none"}, "notes_on_the_results": {"notes": ["Within 1.5 eV of the Fermi level the density of states, per eV and atom and averaged over about 0.1 eV, is highest (0.38) at the upper end of that range. Unaveraged, it is under 0.002, as in a gap or a very light band, from about −1.92 to −1.42 eV."]}, "run_times": {"this_property": ["Our DFT code, r²SCAN single point with density of states (8 atoms, 7×7×7 k-mesh, 14×14×14 k-mesh for the density of states): 20 s on 4 vCPUs (AMD EPYC)."]}}